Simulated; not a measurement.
{"formula": "LiTa3O8", "space_group": "C2/c", "property": "barrier to an ion's migration", "of": {"ion": "Li", "charge": 1, "mechanism": "vacancy", "path": "the easiest that leads in all three directions"}, "method": {"name": "r²SCAN in a supercell, on paths from nudged elastic bands in the learned potential PET-MAD", "program": "The DFT code, with UPET 0.3.1 and ASE 3.30 for the paths"}, "notes": ["The barrier is the least energy, above the lowest form of one isolated vacancy, at which the hops that were found join into one network in three directions. The energy to make the vacancy, its binding to other defects, and zero-point motion are left out.", "The supercell has 48 atoms and repeats every 9.0 Å, with the crystal's lattice held. The vacancy is made by removing Li⁺, against a uniform background charge, so no polaron goes with it.", "The potential's own values and the size corrections come from structures that the learned potential PET-MAD relaxed and DFT didn't. The potential was trained on r²SCAN, and has no notion of charge.", "Each energy has its own size correction, for the strain between the defect and its periodic copies, which the potential finds in a cell of 288 atoms. By a sum over point charges, the charge's interaction with its copies makes the barrier too high by about 0.9 eV divided by the static permittivity, which wasn't calculated.", "The limiting hop is that of DFT's path, and needn't be the one that sets the potential's own barrier.", "The search follows a limited number of forms and hops, and can miss a lower path.", "Fixed settings of the search for hops, unless a run says otherwise: BFGS relaxes the defect's forms to 0.015 eV/Å or for 150 steps, whichever comes first. A band starts with 5 to 9 images between its ends, and has springs of 1 eV/Å² and the improved tangent. FIRE moves it to 0.3 eV/Å or for 25 steps, and then, with its top image climbing and looser limits for the others, to 0.04 eV/Å or for 80 steps. A band that passes a resting place is split there. A top image that hasn't settled is then moved on its own, by BFGS. A hop is given up if its ends relax to other places, if over 0.12 eV/Å is left on its top image, or if an atom jumps over 2.2 Å between images. In a larger cell BFGS relaxes each form and saddle to 0.01 eV/Å or for 110 steps, with a saddle kept from moving along its band. Any band still running 120 minutes into the search is stopped, and so is any relaxation at 180 minutes.", "Fixed settings of DFT's correction of a hop: it takes up to 10 quasi-Newton steps, which start from the potential's force constants and move no atom over 0.2 Å. They end once the next is predicted to change the energy by under 0.02 eV, or 0.06 after the last that is allowed, and that change is added. A saddle whose first forces reach 0.15 eV/Å (rms) is also tested by a step off it, if any step is left.", "The values leave out spin–orbit coupling.", "The remaining notes are on the crystal's structure and ground state.", "In a wide-gap oxide of Ti, V, Nb, Ta, Mo or W, the gap in r²SCAN is typically 0 to 15% below the measured edge of absorption, by our tests."], "caution": "The crystal's structure or ground state is in some doubt; see the notes after the results.", "structure": {"cell": {"a": 9.429, "b": 11.565, "c": 5.045, "beta": 90.95}, "sites": [["Li", "4e", 0, 0.1571, 0.25], ["Ta", "4e", 0, 0.6692, 0.25], ["Ta", "8f", 0.2406, 0.0868, 0.7463], ["O", "8f", 0.1167, 0.197, 0.6048], ["O", "8f", 0.1166, 0.3219, 0.0754], ["O", "8f", 0.1325, 0.4365, 0.5817], ["O", "8f", 0.1461, 0.0491, 0.0639]], "relaxed_in": "r²SCAN", "starting_structure": "a calculated one from the Materials Project"}, "values": {"barrier_in_all_three_directions_eV": 2.26, "hops_calculated_in_DFT": [{"between": "two Li sites", "length_Å": 5.8, "saddle_above_the_lowest_form_eV": 2.26}, {"between": "two Li sites", "length_Å": 5.73, "saddle_above_the_lowest_form_eV": 2.36}], "neighbours_of_the_moving_ion": {"at_the_limiting_saddle": "2 O at 1.76 Å, 2 more O at 2.14 Å and 4 Ta at 2.52 to 2.82 Å", "nearest_other_atom_there": "O at 2.59 Å", "nearest_O_there_had_they_not_moved": "1.56 Å", "nearest_O_when_it_is_on_its_lattice_site": "6 at 2.09 to 2.38 Å"}, "size_correction_in_the_barrier_eV": -0.11, "by_the_learned_potential_alone": {"barrier_in_all_three_directions_eV": 2.3, "energies_along_the_limiting_hop_without_size_correction_eV": [0.0, 0.19, 0.66, 1.0, 1.76, 2.42, 1.77, 1.02, 0.67, 0.19, 0.01], "limiting_hop_bows_by_Å": 0.7}}, "ground_state": {"method": "r²SCAN", "program": "dft", "energy_above_hull_meV_per_atom": 0, "magnetic_order": "none"}, "notes_on_the_results": {"notes": ["The path also needs 1 other kind of hop, with a lower saddle, which this calculation left to the potential.", "On the potential's vacancy and saddle, r²SCAN found forces of 0.14 eV/Å (rms). Relaxing them in r²SCAN moved atoms by up to 0.08 Å. That took 1 step for the vacancy and 1 step for the saddle.", "The easiest path, which crosses the crystal along c, takes 1.14 eV, by a calculation that rests partly on structures which only the potential relaxed.", "In the supercell the potential has 1.00 eV for the saddle that limits its own easiest path, and on the same structures, with no atom moved, a second potential, PET-OMat, has 1.04 eV.", "The remaining notes are on the crystal's structure and ground state.", "Learned potentials relaxed some other structures of this formula and put them higher, and DFT didn't calculate them, so one may still be lower."]}, "run_times": {"this_property": ["The learned potential PET-MAD, relaxations and nudged elastic bands for a vacancy's hops (47 atoms, at least 4 paths, minima and saddles relaxed again with 287 atoms): 9.1 min on 16 vCPUs (AMD EPYC).", "The learned potential PET-MAD, finite-difference Hessian to precondition DFT's steps, 3 runs (47 atoms): 29 to 44 s each on 4 vCPUs (Intel Xeon), summing to 1.8 min.", "r²SCAN single point, 7 runs (47 atoms, 1 k-point, charged cell): 6 to 11 s each on 4 vCPUs (AMD EPYC), summing to 60 s.", "Together these used 2.6 vCPU-hours."]}}